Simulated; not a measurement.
{"formula": "CuCr2PuO8", "space_group": "Cmmm", "property": "plasma frequency and Fermi velocity", "method": {"name": "r²SCAN+U (U = 1 eV on Cr and 1 eV on Pu)", "program": "The DFT code and BoltzTraP2 26.3.1", "known_error": "In our tests on 28 metals, its plasma frequencies missed the measured ones by 13% in the median and were mostly too high, most of all in the magnets Fe and FeSn, at 1.7 and 2.6 times the measured."}, "notes": ["BoltzTraP2 interpolated the bands from 666 irreducible k-points. The sums over the Fermi surface are at 300 K, without spin–orbit coupling. The plasma frequency is Drude's, unscreened. All electrons are taken to have one mean free path λ, which isn't calculated. Correlations that make electrons heavier are left out.", "In reality an actinide's 5f bands are much changed by spin–orbit coupling and by correlation, which are left out, so these figures are only a rough guide wherever those bands reach the Fermi level.", "These figures depend on the U, and this method can leave a real Mott insulator metallic.", "These are the figures of the magnetic order that is given, and can change much with that order.", "The remaining notes are on the crystal's structure and ground state.", "r²SCAN binds monovalent Cu in oxides too weakly against divalent Cu and the metal, by about 0.1 eV for each Cu atom in our test against measurement. So it makes Cu₂O unstable against CuO and Cu, though the real one is stable.", "r²SCAN+U can choose the wrong magnetic order, or give one to a crystal that really has none."], "caution": "The crystal's structure or ground state is in some doubt; see the notes after the results.", "values": {"plasma_frequency_eV": 0.96, "rms_fermi_velocity_1e5_m_per_s": 1.03, "resistivity_times_mean_free_path_1e-16_ohm_m2": 60.0, "lowest_plasma_frequency_eV": 0.78, "highest_plasma_frequency_eV": 1.2, "resistivity_times_mean_free_path_along_best_axis_1e-16_ohm_m2": 41.5, "resistivity_times_mean_free_path_along_worst_axis_1e-16_ohm_m2": 79.3, "spin_polarisation_of_current_percent": 100}, "structure": {"cell": {"a": 6.543, "b": 6.673, "c": 5.978}, "sites": [["Cu", "2a", 0, 0, 0], ["Cr", "4l", 0, 0.5, 0.238], ["Pu", "2d", 0, 0, 0.5], ["O", "4i", 0, 0.3176, 0], ["O", "4j", 0, 0.3173, 0.5], ["O", "8o", 0.2055, 0, 0.242]], "relaxed_in": "r²SCAN+U (U = 1 eV on Cr and 1 eV on Pu)", "starting_structure": "a calculated one from the Alexandria database"}, "ground_state": {"method": "r²SCAN+U", "program": "dft", "energy_above_hull_meV_per_atom": 147, "magnetic_order": "ferrimagnetic"}, "notes_on_the_results": {"notes": ["The plasma frequency is 1.20 eV along b, 0.84 along c and 0.78 along a, with a root mean square of 0.96.", "The resistivity times λ is 41.5 × 10⁻¹⁶ Ω m² along b, 75.2 along c and 79.3 along a, with a harmonic mean of 60.0.", "The mean plasma frequency is 0.96 eV for the majority spin and 0.00 eV for the minority spin, which add in squares. In these sums the two spins have 0.36 and 0.00 states per eV and atom. With one relaxation time, the current's spin polarisation is 100%, in favour of the majority spin.", "The remaining notes are on the crystal's structure and ground state.", "The ground state's moments on plutonium are the spins alone, without the orbital moments that spin–orbit coupling brings. The real moments on plutonium, and their order, may be quite different, or they may vanish.", "The crystal comes out as a metal with its U, which suits insulators: a U favours moments, and an order of charges or orbitals that would open a gap can be missed."]}, "run_times": {"this_property": ["r²SCAN+U single point with band energies, 5 runs (12 atoms, 720 k-points, spin-polarised): from 78 s (bands at 320 k-points) to 1.9 min (bands at 666 k-points) on 16 vCPUs (Intel Xeon), summing to 7.8 min.", "BoltzTraP2, band interpolation and Boltzmann transport, 3 runs (12 atoms, 5 bands): from 7 s (111 irreducible k-points) to 9 s (666 irreducible k-points) on 4 vCPUs (AMD EPYC), summing to 23 s.", "Together these used 2.1 vCPU-hours."]}}